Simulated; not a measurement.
{"formula": "MgGa2", "space_group": "P6/mmm", "property": "relaxed structure and formation energy", "method": {"name": "r²SCAN", "program": "dft", "known_error": "On alloys and other crystals with few anions or none in our tests, it missed measured formation enthalpies by 0.05 eV per atom and volumes by 1.5% on average. Its competing phases and elements may have used any of our builds. Put on one zero, their energies agreed within 0.13 meV per atom in nine of ten, but about one magnetic run in fifty ended in another state."}, "notes": ["A learned potential took the relaxation's first steps, and DFT finished it. No distortion of lower symmetry was looked for, except any that an order of spins or orbitals brings, so the crystal may be unstable against one.", "The hull is built from a list of measured and predicted phases of these elements, in the same method. Most of those were relaxed by a learned potential and then loosely by DFT, which in a few left the potential's cell as it was.", "The states at the Fermi level are averaged over about 0.1 eV.", "The formation energy is relative to hcp Mg and α-Ga."], "caution": "Some of these results are doubtful; see the notes after them.", "values": {"formation_energy_eV_per_atom": -0.087, "energy_above_hull_meV_per_atom": 62, "cohesive_energy_eV_per_atom": 2.55, "band_gap_eV": 0.0, "states_at_fermi_level_per_eV_per_atom": 0.31, "unenhanced_sommerfeld_coefficient_mJ_per_K2_per_mol_of_atoms": 0.72, "density_g_per_cm3": 5.02, "volume_Å3_per_atom": 18.05, "magnetic_order": "none", "dimensions_of_bonding": 3, "is_polar": false, "nearest_neighbours_Å": {"Ga–Ga": 2.62, "Mg–Ga": 3.03}, "neighbours": {"Mg": "12 Ga at 3.03 Å and 2 Mg at 3.04 Å", "Ga": "5 Ga (3 at 2.62 and 2 at 3.04 Å) and 6 Mg at 3.03 Å"}, "lowest_mixture_of_other_formulas": [{"formula": "Mg2Ga5", "space_group": "I4/mmm", "share_of_atoms": 0.778, "formation_energy_eV_per_atom": -0.137, "structure_is_from": "the Materials Project"}, {"formula": "MgGa", "space_group": "Cmcm", "share_of_atoms": 0.222, "formation_energy_eV_per_atom": -0.173, "structure_is_by_analogy": true}], "energy_above_that_mixture_meV_per_atom": 58}, "measured": ["Measured on MgGa2 (phase not stated): formation enthalpy -34.2 kJ/mol, or -0.11815 eV/atom (referred to solid Mg and solid Ga).", "Measured on MgGa2 (phase not stated): formation enthalpy -34.2 kJ/mol (referred to solid Mg and solid Ga).", "Measured on MgGa2 (P63/mmc): volume 19.01 Å³/atom (diffraction)."], "structure": {"cell": {"a": 4.535, "c": 3.04}, "sites": [["Mg", "1a", 0, 0, 0], ["Ga", "2d", "1/3", "2/3", 0.5]], "relaxed_in": "r²SCAN", "before_relaxation": {"source": "a guess, made by putting other elements into another crystal's structure, and relaxing or resizing it with learned potentials", "space_group": "P6/mmm", "cell": {"a": 4.542, "c": 3.104}, "sites": [["Mg", "1a", 0, 0, 0], ["Ga", "2d", "1/3", "2/3", 0.5]]}}, "notes_on_the_results": {"notes": ["The crystal lies 62 meV per atom above another structure of this formula, a measured one (COD 1523559) in space group P6_3/mmc. That structure has a formation energy of −0.149 eV per atom and 18.4 Å³ per atom, and is listed with 6 atoms in its primitive cell. On its own mesh of k-points, that structure's gap is zero in r²SCAN.", "The relaxed crystal is itself among the listed phases, one built by analogy with a form of CaGa₂.", "No moments survive from a start with parallel spins."]}, "run_times": {"relaxation_and_ground_state": ["The learned potential PET-MAD, first guess at the structure, which DFT may not use (3 atoms): 15 s on 4 vCPUs (Intel Xeon).", "r²SCAN single point, 3 runs (3 atoms): from 5 s (200 k-points, spin-polarised) to 6 s (768 k-points, spin-polarised, light settings) on 4 vCPUs (Intel Xeon), summing to 16 s.", "r²SCAN relaxation (3 atoms, 768 k-points, 11 steps): 11 s on 4 vCPUs (Intel Xeon).", "r²SCAN relaxation (3 atoms, 4,950 k-points, 6 steps): 11 s on 16 vCPUs (Intel Xeon).", "r²SCAN single point with band energies (3 atoms, 1,053 k-points, bands at 336 k-points): 5 s on 4 vCPUs (Intel Xeon).", "Together these used 6.1 vCPU-minutes."]}}